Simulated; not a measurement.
{"formula": "AuAsOSe", "space_group": "P2_1", "property": "orbital make-up of the electronic states", "method": {"name": "r²SCAN, with Löwdin's projections of the states", "program": "our DFT code", "known_error": "In our tests on 61 crystals, our DFT code and VASP agreed within 0.05 eV on a centre and 1 point on a share nine times in ten, but another choice of orbitals often changes a share by 10 to 60% of itself, and typically moves a centre by 0.1 eV, or by 0.3 for an early metal's d and 0.7 for a metal's p."}, "notes": ["Our DFT code projects the states on free atoms' orbitals, made orthogonal by Löwdin's method, and our own script averages over energy, so counts and shares are approximate.", "A shell's centre is the mean energy of the middle 80% of its filled states, over all its element's atoms, and its marks are the means around their 10% and 90% points. Its count includes its share of the bonds, so a formally empty shell has one too.", "What a shell has below the lowest energy that is counted, as in the 2s bands of N, O and F, is left out, so its count can be short.", "Energies are from the valence-band top, and states are counted down to −12 eV, or −17 for As 4s. A shell may have gaps between its marks, so its centre is a mean and needn't be a level. Weight in a distant band can pull a mark far out, and the centre too.", "The shares of the highest filled and the lowest empty state are means over any states that are degenerate with them. Those within 0.3 eV can differ, since a flatter band nearby can outweigh that state.", "The rest of the states lies in shells that aren't named, such as most elements' outer s, or in no orbital, as between the atoms. Most metals' empty p shells aren't projected on, so their neighbours' counts and shares take in part of that weight.", "These states are calculated without spin–orbit coupling, which would split Au 5d and Se 4p.", "The remaining notes are on the crystal's structure and ground state.", "In our tests on compounds of Rh, Ir, Pd, Pt or Au with oxygen or a halogen, the gap in r²SCAN was typically 30 to 50% narrower than HSE06's, which may itself be too wide.", "With spin–orbit coupling a gap in r²SCAN is usually too narrow, so it needn't be nearer the real one than the gap without."], "caution": "The crystal's structure or ground state is in some doubt; see the notes after the results.", "structure": {"cell": {"a": 6.915, "b": 4.604, "c": 11.895, "beta": 98.19}, "sites": [["Au", "2a", 0.0568, 0, 0.1997], ["Au", "2a", 0.3457, 0.2112, 1], ["As", "2a", 0.1405, 0.6013, 0.4674], ["As", "2a", 0.4445, 0.3976, 0.6808], ["O", "2a", 0.0848, 0.2271, 0.4888], ["O", "2a", 0.2931, 0.6658, 0.601], ["Se", "2a", 0.2175, 0.1788, 0.7996], ["Se", "2a", 0.3591, 0.265, 0.2042]], "relaxed_in": "r²SCAN", "starting_structure": "a calculated one from the Open Quantum Materials Database"}, "values": {"filled_shells": {"Au 5d": {"electrons_per_atom": 9.6, "centre_eV": -2.67, "lower_mark_eV": -4.4, "upper_mark_eV": -1.3}, "As 4s": {"electrons_per_atom": 1.5, "centre_eV": -8.86, "lower_mark_eV": -13.4, "upper_mark_eV": -1.9}, "As 4p": {"electrons_per_atom": 2.0, "centre_eV": -4.21, "lower_mark_eV": -7.2, "upper_mark_eV": -1.1}, "O 2p": {"electrons_per_atom": 4.8, "centre_eV": -4.45, "lower_mark_eV": -8.3, "upper_mark_eV": -2.0}, "Se 4p": {"electrons_per_atom": 4.4, "centre_eV": -2.93, "lower_mark_eV": -5.8, "upper_mark_eV": -0.6}}, "shares_within_0.3_eV_of_the_valence_band_top_percent": {"Au 5d": 37, "Se 4p": 34, "As 4p": 3, "O 2p": 2, "As 4s": 1, "the rest": 23}, "shares_within_0.3_eV_of_the_conduction_band_bottom_percent": {"As 4p": 36, "Se 4p": 29, "As 4s": 3, "Au 5d": 3, "O 2p": 3, "the rest": 25}, "shares_of_the_highest_filled_state_percent": {"Au 5d": 39, "Se 4p": 36, "As 4p": 1, "the rest": 24}, "shares_of_the_lowest_empty_state_percent": {"As 4p": 40, "Se 4p": 25, "As 4s": 4, "O 2p": 3, "Au 5d": 2, "the rest": 25}}, "ground_state": {"method": "r²SCAN", "program": "our DFT code", "energy_above_hull_meV_per_atom": 90, "magnetic_order": "none"}, "notes_on_the_results": {"notes": ["The remaining notes are on the crystal's structure and ground state.", "The crystal's relaxation moved far from the starting structure."]}, "run_times": {"this_property": ["Our DFT code, r²SCAN single point with density of states (16 atoms, 72 k-points, 480-point k-mesh for the density of states): 68 s on 16 vCPUs (AMD EPYC)."]}}